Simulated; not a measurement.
{"formula": "Ag3Mg2P5O16", "space_group": "P2/c", "property": "spin–orbit splittings at the band edges", "method": {"name": "r²SCAN with spin–orbit coupling", "program": "dft", "known_error": "In our tests on 11 semiconductors with no atom heavier than tellurium, r²SCAN's split-off energies were typically 5% under the measured ones (in Carrier and Wei, arXiv:cond-mat/0403409), while its gaps are usually too narrow, and its spin splittings have had only one test against measurement (Sakano et al., arXiv:1205.3005)."}, "notes": ["The bands, and so the gap, were made self-consistent with spin–orbit coupling, with no atom moved.", "The crystal has an inversion, which with time reversal keeps every level twofold, so no band's spins are split.", "Coordinates of k are in the reciprocal axes of the conventional cell.", "The remaining notes are on the crystal's structure and ground state.", "r²SCAN puts Cu's and Ag's filled d levels too high, so such a compound's gap is typically 0.8 to 1.5 eV too narrow, and can close."], "structure": {"cell": {"a": 5.227, "b": 6.905, "c": 18.795, "beta": 89.59}, "sites": [["Ag", "2e", 0, 0.0143, 0.25], ["Ag", "4g", 0.248, 0.3431, 0.4683], ["Mg", "4g", 0.236, 0.1802, 0.908], ["P", "2f", 0.5, 0.7323, 0.25], ["P", "4g", 0.2543, 0.4738, 0.6311], ["P", "4g", 0.2648, 0.1212, 0.0833], ["O", "4g", 0.0152, 0.4251, 0.8875], ["O", "4g", 0.0831, 0.0186, 0.6195], ["O", "4g", 0.1619, 0.21, 0.015], ["O", "4g", 0.2814, 0.3003, 0.1412], ["O", "4g", 0.3067, 0.4107, 0.7115], ["O", "4g", 0.3469, 0.1563, 0.803], ["O", "4g", 0.4621, 0.0541, 0.4247], ["O", "4g", 0.4618, 0.3943, 0.5832]], "relaxed_in": "r²SCAN", "starting_structure": "a guess, made by putting other elements into another crystal's structure, and relaxing or resizing it with learned potentials"}, "values": {"r²SCAN_gap_without_the_coupling_eV": 3.09, "r²SCAN_gap_with_the_coupling_eV": 3.05, "valence_top_at": "zone-boundary point k = (0.5, 0, 0)", "conduction_bottom_at": "Γ", "valence_spin_splitting_meV": 0, "valence_spin_splitting_coefficient_α_eV_Å": 0, "conduction_spin_splitting_meV": 0, "conduction_spin_splitting_coefficient_α_eV_Å": 0}, "ground_state": {"method": "r²SCAN", "program": "dft", "energy_above_hull_meV_per_atom": 3, "magnetic_order": "none"}, "notes_on_the_results": {"notes": ["Without the coupling, neither edge is a threefold level that lies clear of the other bands, so no split-off energy is given."]}, "run_times": {"this_property": ["r²SCAN+SOC single point with band energies (52 atoms, 16 k-points, with a search for the band edges over many further k-points): 40 s on 16 vCPUs (AMD EPYC)."]}}